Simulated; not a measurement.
{"series": "Exchange of X in Rh(CO)2X with H2, in the gas", "what_changes": "the ligand X", "about": "These values are gathered from the members' own records, and the series may have further members that aren't given here. A pair of members is compared in the methods that have both. The methods disagree on it if two put it in opposite orders, each by more than any stated margin, and it's otherwise too close to tell if one is within that margin. Signs are counted likewise. A percentage is null where the mean size is within the margin. Agreement between methods doesn't show that they're right.", "quantities": [{"quantity": "the reaction's enthalpy at 298 K, in kJ/mol", "methods_and_checks": ["Single points, in Gaussian bases, on PBE0-D3(BJ) structures, with shared vibrational and spin–orbit terms. CCSD(T) is in a triple-zeta basis, with MP2's correction to quadruple zeta. A member may never have been made. The check that follows covers only the members that are marked as within it. On 30 measured exchange enthalpies (nearly all the mean, per ligand, of replacing all of a centre's halides, methyls or hydrides with HF or water), ωB97M-V is off by a mean of 5 kJ/mol (11%), and passes the marks that were set beforehand."], "members": [{"member": "RhCp(CO)2 (X = Cp)", "ωB97M-V": 169.9, "PBE0-D3(BJ)": 173.0, "r²SCAN-D4": 184.3, "ωB97M(2)": 206.4, "CCSD(T)": 188.2}, {"member": "Rh(MeCp)(CO)2 (X = MeCp, methylcyclopentadienyl)", "ωB97M-V": 169.6, "PBE0-D3(BJ)": 172.2, "r²SCAN-D4": 184.1, "ωB97M(2)": 207.9, "CCSD(T)": 189.9}, {"member": "Rh(EtCp)(CO)2 (X = EtCp, ethylcyclopentadienyl)", "ωB97M-V": 171.5, "PBE0-D3(BJ)": 174.0, "r²SCAN-D4": 185.4, "ωB97M(2)": 210.1, "CCSD(T)": 192.2}, {"member": "Rh(C5Me5)(CO)2 (X = C5Me5, pentamethylcyclopentadienyl)", "ωB97M-V": 172.9, "PBE0-D3(BJ)": 177.7, "r²SCAN-D4": 190.3, "ωB97M(2)": 215.6, "CCSD(T)": 197.2}, {"member": "Rh(allyl)(CO)2 (X = allyl, allyl)", "ωB97M-V": 99.4, "PBE0-D3(BJ)": 103.3, "r²SCAN-D4": 115.4, "ωB97M(2)": 124.0, "CCSD(T)": 112.1}, {"member": "RhCl(CO)2 (X = Cl)", "ωB97M-V": 71.4, "PBE0-D3(BJ)": 77.0, "r²SCAN-D4": 90.3, "ωB97M(2)": 81.0, "CCSD(T)": 75.5}, {"member": "Rh(hfac)(CO)2 (X = hfac, hexafluoroacetylacetonato)", "ωB97M-V": 155.9, "PBE0-D3(BJ)": 150.9, "r²SCAN-D4": 172.2, "ωB97M(2)": 176.1, "CCSD(T)": 169.2}, {"member": "Rh(thd)(CO)2 (X = thd, 2,2,6,6-tetramethyl-3,5-heptanedionato)", "ωB97M-V": 141.3, "PBE0-D3(BJ)": 137.9, "r²SCAN-D4": 159.8, "ωB97M(2)": 165.5, "CCSD(T)": 159.5}, {"member": "Rh(Me-amd)(CO)2 (X = Me-amd, N,N'-dimethylacetamidinato)", "ωB97M-V": 114.4, "PBE0-D3(BJ)": 119.4, "r²SCAN-D4": 136.7, "ωB97M(2)": 143.4, "CCSD(T)": 138.0}, {"member": "Rh(iPr-amd)(CO)2 (X = iPr-amd, N,N'-diisopropylacetamidinato)", "note": "ωB97M-V's reaction energy is 26 kJ/mol below CCSD(T)'s 141 (both electronic), so the main value is unsure.", "ωB97M-V": 125.6, "PBE0-D3(BJ)": 129.5, "r²SCAN-D4": 147.2, "ωB97M(2)": 156.8, "CCSD(T)": 151.9}], "agreement": {"margin": 4.0, "all methods": {"on_each_member's_sign": {"agree": 10, "disagree": 0}, "on_each_pair's_order": {"agree": 39, "disagree": 0, "too_close_to_tell": 6}}, "PBE0-D3(BJ) against ωB97M-V": {"on_each_member's_sign": {"agree": 10, "disagree": 0}, "on_each_pair's_order": {"agree": 39, "disagree": 0, "too_close_to_tell": 6}, "mean_difference": 2.3, "mean_absolute_difference_as_percent_of_the_mean_size": 2.9, "mean_absolute_difference_in_changes_between_members_as_percent_of_their_mean_size": 9.2}, "r²SCAN-D4 against ωB97M-V": {"on_each_member's_sign": {"agree": 10, "disagree": 0}, "on_each_pair's_order": {"agree": 39, "disagree": 0, "too_close_to_tell": 6}, "mean_difference": 17.4, "mean_absolute_difference_as_percent_of_the_mean_size": 12.5, "mean_absolute_difference_in_changes_between_members_as_percent_of_their_mean_size": 8.5}, "ωB97M(2) against ωB97M-V": {"on_each_member's_sign": {"agree": 10, "disagree": 0}, "on_each_pair's_order": {"agree": 39, "disagree": 0, "too_close_to_tell": 6}, "mean_difference": 29.5, "mean_absolute_difference_as_percent_of_the_mean_size": 21.2, "mean_absolute_difference_in_changes_between_members_as_percent_of_their_mean_size": 29.0}, "CCSD(T) against ωB97M-V": {"on_each_member's_sign": {"agree": 10, "disagree": 0}, "on_each_pair's_order": {"agree": 39, "disagree": 0, "too_close_to_tell": 6}, "mean_difference": 18.2, "mean_absolute_difference_as_percent_of_the_mean_size": 13.1, "mean_absolute_difference_in_changes_between_members_as_percent_of_their_mean_size": 18.6}}}, {"quantity": "the saddle point's enthalpy over the separate reactants at 298 K, in kJ/mol", "methods_and_checks": ["Single points, in Gaussian bases, on PBE0-D3(BJ) structures, with shared vibrational and spin–orbit terms. CCSD(T) is in a triple-zeta basis, with MP2's correction to quadruple zeta. A member may never have been made. The check that follows covers only the members that are marked as within it. A check on 9 measured activation energies (of β-hydride elimination from alkyls of B, Al and Ga, and of the decay of SiH4, Si2H6 and GeH4) missed its marks, as only 5 gave a saddle in PBE0. With ωB97M-V added for such saddles, 9 of the same cases give one, and ωB97M-V is off by a mean of 10 kJ/mol (6.3%), and most on Si2H6, whose saddle lies under its products. Its changes between like molecules are 83% off, and too few are clear for a verdict. Any complex of the two reactants isn't calculated here. Where a Lewis acid meets a base such as NH3 or H2O, the barrier from their complex can be higher by 100 kJ/mol or more."], "members": [{"member": "RhCp(CO)2 (X = Cp)", "note": "In enthalpy the saddle lies below the separate products, so parting those takes more than this barrier. Oxidative addition followed by reductive elimination, a common path on a centre with d electrons to spare, wasn't searched.", "ωB97M-V": 153.9, "PBE0-D3(BJ)": 134.7, "r²SCAN-D4": 133.8, "ωB97M(2)": 165.6, "CCSD(T)": 160.7}, {"member": "Rh(MeCp)(CO)2 (X = MeCp, methylcyclopentadienyl)", "note": "In enthalpy the saddle lies below the separate products, so parting those takes more than this barrier. Oxidative addition followed by reductive elimination, a common path on a centre with d electrons to spare, wasn't searched.", "ωB97M-V": 153.5, "PBE0-D3(BJ)": 133.4, "r²SCAN-D4": 132.7, "ωB97M(2)": 166.0, "CCSD(T)": 161.0}, {"member": "Rh(EtCp)(CO)2 (X = EtCp, ethylcyclopentadienyl)", "note": "In enthalpy the saddle lies below the separate products, so parting those takes more than this barrier. Oxidative addition followed by reductive elimination, a common path on a centre with d electrons to spare, wasn't searched.", "ωB97M-V": 156.3, "PBE0-D3(BJ)": 136.1, "r²SCAN-D4": 135.2, "ωB97M(2)": 168.4, "CCSD(T)": 163.1}, {"member": "Rh(C5Me5)(CO)2 (X = C5Me5, pentamethylcyclopentadienyl)", "note": "In enthalpy the saddle lies below the separate products, so parting those takes more than this barrier. Oxidative addition followed by reductive elimination, a common path on a centre with d electrons to spare, wasn't searched.", "ωB97M-V": 164.5, "PBE0-D3(BJ)": 146.8, "r²SCAN-D4": 144.0, "ωB97M(2)": 177.1, "CCSD(T)": 170.6}, {"member": "RhCl(CO)2 (X = Cl)", "note": "In enthalpy the saddle lies below the separate products, so parting those takes more than this barrier. Oxidative addition followed by reductive elimination, a common path on a centre with d electrons to spare, wasn't searched.", "ωB97M-V": 25.1, "PBE0-D3(BJ)": 28.6, "r²SCAN-D4": 36.9, "ωB97M(2)": 24.8, "CCSD(T)": 28.8}, {"member": "Rh(hfac)(CO)2 (X = hfac, hexafluoroacetylacetonato)", "note": "In enthalpy the saddle lies below the separate products, so parting those takes more than this barrier. Oxidative addition followed by reductive elimination, a common path on a centre with d electrons to spare, wasn't searched.", "ωB97M-V": 107.0, "PBE0-D3(BJ)": 93.8, "r²SCAN-D4": 100.9, "ωB97M(2)": 113.6, "CCSD(T)": 113.5}, {"member": "Rh(thd)(CO)2 (X = thd, 2,2,6,6-tetramethyl-3,5-heptanedionato)", "note": "PBE0-D3(BJ) gave no saddle here that could be followed down to both sides, so for this barrier the structures and vibrations of the saddle and the reactants are ωB97M-V's. In enthalpy the saddle lies below the separate products, so parting those takes more than this barrier. Oxidative addition followed by reductive elimination, a common path on a centre with d electrons to spare, wasn't searched.", "ωB97M-V": 119.2, "PBE0-D3(BJ)": 110.3, "r²SCAN-D4": 117.3, "ωB97M(2)": 127.0, "CCSD(T)": 126.4}, {"member": "Rh(Me-amd)(CO)2 (X = Me-amd, N,N'-dimethylacetamidinato)", "note": "In enthalpy the saddle lies below the separate products, so parting those takes more than this barrier. Oxidative addition followed by reductive elimination, a common path on a centre with d electrons to spare, wasn't searched.", "ωB97M-V": 75.4, "PBE0-D3(BJ)": 68.5, "r²SCAN-D4": 68.8, "ωB97M(2)": 78.9, "CCSD(T)": 79.1}, {"member": "Rh(iPr-amd)(CO)2 (X = iPr-amd, N,N'-diisopropylacetamidinato)", "note": "In enthalpy the saddle lies below the separate products, so parting those takes more than this barrier. Oxidative addition followed by reductive elimination, a common path on a centre with d electrons to spare, wasn't searched. ωB97M-V's reaction energy is 26 kJ/mol below CCSD(T)'s 141 (both electronic), so the main value is unsure.", "ωB97M-V": 84.0, "PBE0-D3(BJ)": 75.4, "r²SCAN-D4": 76.0, "ωB97M(2)": 87.2, "CCSD(T)": 87.3}], "agreement": {"margin": 4.0, "all methods": {"on_each_member's_sign": {"agree": 9, "disagree": 0}, "on_each_pair's_order": {"agree": 33, "disagree": 0, "too_close_to_tell": 3}}, "PBE0-D3(BJ) against ωB97M-V": {"on_each_member's_sign": {"agree": 9, "disagree": 0}, "on_each_pair's_order": {"agree": 33, "disagree": 0, "too_close_to_tell": 3}, "mean_difference": -12.4, "mean_absolute_difference_as_percent_of_the_mean_size": 11.4, "mean_absolute_difference_in_changes_between_members_as_percent_of_their_mean_size": 16.7}, "r²SCAN-D4 against ωB97M-V": {"on_each_member's_sign": {"agree": 9, "disagree": 0}, "on_each_pair's_order": {"agree": 33, "disagree": 0, "too_close_to_tell": 3}, "mean_difference": -10.4, "mean_absolute_difference_as_percent_of_the_mean_size": 11.3, "mean_absolute_difference_in_changes_between_members_as_percent_of_their_mean_size": 23.4}, "ωB97M(2) against ωB97M-V": {"on_each_member's_sign": {"agree": 9, "disagree": 0}, "on_each_pair's_order": {"agree": 33, "disagree": 0, "too_close_to_tell": 3}, "mean_difference": 7.74, "mean_absolute_difference_as_percent_of_the_mean_size": 6.8, "mean_absolute_difference_in_changes_between_members_as_percent_of_their_mean_size": 10.3}, "CCSD(T) against ωB97M-V": {"on_each_member's_sign": {"agree": 9, "disagree": 0}, "on_each_pair's_order": {"agree": 33, "disagree": 0, "too_close_to_tell": 3}, "mean_difference": 5.73, "mean_absolute_difference_as_percent_of_the_mean_size": 5.0, "mean_absolute_difference_in_changes_between_members_as_percent_of_their_mean_size": 3.5}}}]}